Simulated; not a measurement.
{"formula": "BaSr5O6", "space_group": "C2/m", "property": "large polarons", "method": {"name": "r²SCAN, by Fröhlich's model and Feynman's solution of it, from the band masses, the Born charges and the vibrations at Γ", "program": "dft", "known_error": "In our tests on six simple semiconductors and halides, the electrons' coupling lay within 20% of the value that follows from measurements in five (listed by Devreese, arXiv:cond-mat/0004497) and was half of it in CuCl (whose measured phonon we took from memory), and holes, edges of d or f bands and compounds of Pb, Bi or Po weren't tested."}, "notes": ["Masses are in electron masses, at the polar phonons' energy from each band edge, and α is the Fröhlich coupling. The model leaves out short-range forces, which can trap a carrier whatever its α.", "Here k is in the reciprocal vectors of the cell that is given.", "The remaining notes are on the crystal's structure and ground state.", "The gap in r²SCAN is typically 20 to 30% too narrow, by our tests."], "structure": {"cell": {"a": 6.405, "b": 11.094, "c": 6.397, "beta": 109.5}, "sites": [["Ba", "2a", 0, 0, 0], ["Sr", "2d", 0, 0.5, 0.5], ["Sr", "4g", 0, 0.3335, 0], ["Sr", "4h", 0, 0.1682, 0.5], ["O", "4i", 0.2595, 0, 0.7438], ["O", "8j", 0.2426, 0.3275, 0.7458]], "relaxed_in": "r²SCAN", "starting_structure": "a calculated one from the Alexandria database"}, "values": {"electron_frohlich_coupling": null, "electron_polaron_binding_meV": null, "electron_polaron_mass_m_e": null, "hole_frohlich_coupling": 5.56, "hole_polaron_binding_meV": null, "hole_polaron_mass_m_e": null, "mean_longitudinal_polar_phonon_meV": 55}, "ground_state": {"method": "r²SCAN", "program": "dft", "energy_above_hull_meV_per_atom": 16, "magnetic_order": "none"}, "notes_on_the_results": {"notes": ["ε∞ is 3.59 and ε₀ is 21.0, and 1/ε∞ − 1/ε₀, as a mean over directions, is 0.231. The longitudinal polar modes that screen most lie at about 57 meV.", "Electrons, at the zone-boundary point k = (0, 1, 0): the conductivity mass is 0.52, and α uses ⟨√m⟩² = 0.55. Summed over the polar modes, α is 2.70, and with a mean phonon of 55 meV the length √(ħ/2mω) is 11.1 Å. The polaron is bound by 155 meV, and its mass is 0.95. By direction and band, the masses run from about 0.40 to 1.2 or more, so one mass stands for them only roughly. None of these numbers for the electrons counts as a value, since in r²SCAN another valley at the zone-boundary point k = (0.5, 0.5, −0.5), or a flat stretch of the band, lies within 0.05 eV of their edge, and the model leaves that out.", "Holes, at the zone-boundary point k = (0.5, 0.5, −0.5): the conductivity mass is 1.3, and α uses ⟨√m⟩² = 2.4. Summed over the polar modes, α is 5.56, and with a mean phonon of 55 meV the length √(ħ/2mω) is 5.4 Å. The polaron is bound by 340 meV, and its mass is 21. With the band's anisotropy, the coupling adds to the polaron's mass, to first order, as α = 9.47 would in a round band. By direction and band, the masses run from about 0.44 to 21 or more, so one mass stands for them only roughly. The polaron's binding and mass count as no value, since so strongly coupled a carrier may well trap itself and hop, which a large polaron's model doesn't describe. The conductivity mass and the polaron's mass are unsure, since they depend on how the band is interpolated and averaged between the calculated directions. Another valley at Γ, 0.07 eV further from the gap, is left out.", "Each band within 0.12 eV of an edge is calculated out to 0.4 Å⁻¹ from it, and interpolated smoothly between the calculated directions. The conductivity mass is from the carriers' mean squared speed in those bands, by Boltzmann's weights. Their kT is set to two fifths of the phonons' energy, so that a parabolic band's current would be carried at that energy.", "For the coupling and the range of masses, a band is taken as a parabola in each direction, which understates α and the polaron's mass where it flattens further out. Where it doesn't reach the phonons' energy, the parabola is fitted where it comes nearest to that, and is rough. In the coupling, a split-off band counts by its Boltzmann factor at 300 K, or is left out if it's over 0.04 eV away and flat in some direction. A polaron's mass is the conductivity mass times the factor that Feynman's whole solution gives for the ellipsoid that best fits its band."]}, "run_times": {"this_property": ["r²SCAN DFPT Γ-point phonons, permittivity and Born charges with their ground state (12 atoms, 36 k-points, further k-points of its own for the field's response): 25 s on 16 vCPUs (AMD EPYC).", "r²SCAN single point with band energies, 2 runs (12 atoms, 36 k-points): 10 s (bands at 105 k-points) and 13 s (bands at 189 k-points) on 16 vCPUs (AMD EPYC).", "r²SCAN single point with band energies, 5 runs (12 atoms, 36 k-points): from 7 s (bands at 8 k-points) to 9 s (bands at 20 k-points) on 4 vCPUs (AMD EPYC), summing to 41 s.", "Together these used 16 vCPU-minutes."]}}